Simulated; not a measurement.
{"formula": "La3IrAs", "space_group": "Cmcm", "property": "magnetic moments under pressure", "method": {"name": "r²SCAN+rVV10, from cells of slightly less and more volume with the shape and atoms relaxed, at 0 K", "program": "dft", "known_error": "In our tests of r²SCAN on three strongly magnetic metals, the net moment's fall with pressure was within 12% of the measured one in two of them, but three times too small in YFe₂, and in 29 crystals whose d ln m/d ln V was 1 or more, another meta-GGA found no magnetic order in half, and typically differed by a factor of two in the rest."}, "notes": ["The values leave out spin–orbit coupling."], "caution": "Some of these results are doubtful; see the notes after them.", "structure": {"cell": {"a": 4.236, "b": 13.087, "c": 10.538}, "sites": [["La", "4c", 0, 0.0776, 0.25], ["La", "8f", 0, 0.3567, 0.0583], ["Ir", "4a", 0, 0, 0], ["As", "4c", 0, 0.7505, 0.25]], "relaxed_in": "r²SCAN+rVV10", "starting_structure": "a calculated one from the Open Quantum Materials Database"}, "values": {"log_moment_slope_with_log_volume": null, "hydrostatic_bulk_modulus_GPa": 46.6}, "ground_state": {"method": "r²SCAN+rVV10", "program": "dft", "energy_above_hull_meV_per_atom": 112, "magnetic_order": "ferromagnetic", "kind_of_order_is_decided_in_this_method": false}, "notes_on_the_results": {"notes": ["With 2% less and more volume (steps of 0.02 in ln V), and the shape and atoms relaxed, in the same magnetic order, the pressure changes by +0.91 and −0.96 GPa, which is a bulk modulus of 46.6 GPa. Each 1% of volume changes a by 0.00%, b by 1.08% and c by −0.08%.", "The integral of the spin density's size, which is 0.10 μB per atom, changes by +4.11% when squeezed and by −2.42% when stretched. Those make no single slope, as where the spin state changes. The squeezed side alone gives a d ln m/d ln V of −2.06 and the stretched side −1.21, and neither counts as a result.", "Its elastic constants give a hydrostatic bulk modulus of 43.2 GPa instead, so the modulus and any slopes are rough.", "The remaining notes are on the crystal's structure and ground state.", "The magnetic order is undecided, since no order with opposed spins was tried. DFT often gives a metal weak moments that the real one lacks, so this one's may not be real."]}, "run_times": {"this_property": ["r²SCAN+rVV10 relaxation in a fixed cell, 8 runs (10 atoms, 288 k-points, spin-polarised): from 88 s (3 steps) to 2.5 min (4 steps) on 16 vCPUs (Intel Xeon), summing to 15 min."]}}